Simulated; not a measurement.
{"formula": "V8Cr", "space_group": "I4/mmm", "property": "Bader charges", "method": {"name": "r²SCAN, with Bader's analysis of the density", "program": "our DFT code", "known_error": "In our tests on over 100 crystals, our DFT code's and VASP's mean charges of an element differed by 0.01 e in the median, and by about 0.3 e at most, in perchlorates, where our DFT code's match a calculation with all the electrons."}, "notes": ["Sites are numbered by element in the order of the structure's list, and are given only where an element's atoms differ by 0.05 e or more.", "A Bader charge is not an oxidation state: in a salt it's usually smaller, and in an alloy it also counts how the atoms share the space.", "Our own script averages the atoms' charges, and gives any maximum of the density on a bond between two like atoms of a non-metal or metalloid to those atoms.", "Electrons between the atoms, as in an electride, count as an atom's unless the density has a maximum there.", "The remaining notes are on the crystal's structure and ground state.", "r²SCAN puts the magnetic metals Cr, Fe and Co too low in energy beside many of their compounds, so one that has been made can seem unstable, most of all where that element is among its competing phases."], "caution": "The crystal's structure or ground state is in some doubt; see the notes after the results.", "values": {"mean_charges_e": {"V": 0.08, "Cr": -0.64}, "charges_of_unlike_sites_e": {"V1": 0.14, "V2": 0.02}, "mean_basin_volumes_Å3": {"V": 13.0, "Cr": 14.3}}, "structure": {"cell": {"a": 8.938, "c": 2.962}, "sites": [["V", "8h", 0.338, 0.338, 0], ["V", "8i", 0.3332, 0, 0], ["Cr", "2a", 0, 0, 0]], "relaxed_in": "r²SCAN", "starting_structure": "a calculated one from the Alexandria database"}, "ground_state": {"method": "r²SCAN", "program": "our DFT code", "energy_above_hull_meV_per_atom": 10, "magnetic_order": "antiferromagnetic"}, "notes_on_the_results": {"notes": ["The remaining notes are on the crystal's structure and ground state.", "DFT often gives a metal weak moments that the real one lacks, so this one's may not be real.", "In its magnetic order, a distortion strains the crystal by up to 2.1% and shifts atoms by up to 0.02 Å, which is averaged out in the structure that is given."]}, "run_times": {"this_property": ["Our DFT code, r²SCAN single point with Bader charges (18 atoms, 384 k-points, spin-polarised): 3.1 min on 16 vCPUs (AMD EPYC)."]}}